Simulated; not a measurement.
{"formula": "YAlS3", "space_group": "R-3", "property": "orbital make-up of the electronic states", "method": {"name": "r²SCAN, with Löwdin's projections of the states", "program": "our DFT code", "known_error": "In our tests on 61 crystals, our DFT code and VASP agreed within 0.05 eV on a centre and 1 point on a share nine times in ten, but another choice of orbitals often changes a share by 10 to 60% of itself, and typically moves a centre by 0.1 eV, or by 0.3 for an early metal's d and 0.7 for a metal's p."}, "notes": ["Our DFT code projects the states on free atoms' orbitals, made orthogonal by Löwdin's method, and our own script averages over energy, so counts and shares are approximate.", "A shell's centre is the mean energy of the middle 80% of its filled states, over all its element's atoms, and its marks are the means around their 10% and 90% points. Its count includes its share of the bonds, so a formally empty shell has one too.", "Energies are from the valence-band top, and states are counted down to −17 eV. A shell may have gaps between its marks, so its centre is a mean and needn't be a level. Weight in a distant band can pull a mark far out, and the centre too.", "The shares of the highest filled and the lowest empty state are means over any states that are degenerate with them. Those within 0.3 eV can differ, since a flatter band nearby can outweigh that state.", "The rest of the states lies in shells that aren't named, such as most elements' outer s, or in no orbital, as between the atoms. Most metals' empty p shells aren't projected on, so their neighbours' counts and shares take in part of that weight.", "The d shell of Y is wide enough to take in part of the neighbours' states, so its weight in the filled states can be too high.", "The remaining notes are on the crystal's structure and ground state.", "The gap in r²SCAN is typically 20 to 30% too narrow, by our tests."], "caution": "The crystal's structure or ground state is in some doubt; see the notes after the results.", "values": {"filled_shells": {"Y 4d": {"electrons_per_atom": 1.7, "centre_eV": null, "lower_mark_eV": null, "upper_mark_eV": -0.9}, "Al 3p": {"electrons_per_atom": 1.6, "centre_eV": null, "lower_mark_eV": null, "upper_mark_eV": -1.7}, "S 3p": {"electrons_per_atom": 4.8, "centre_eV": -1.97, "lower_mark_eV": -4.4, "upper_mark_eV": -0.4}}, "shares_within_0.3_eV_of_the_valence_band_top_percent": {"S 3p": 93, "Y 4d": 3, "Al 3p": 1, "the rest": 3}, "shares_within_0.3_eV_of_the_conduction_band_bottom_percent": {"Y 4d": 65, "S 3p": 9, "Al 3p": 3, "the rest": 23}, "shares_of_the_highest_filled_state_percent": {"S 3p": 90, "Y 4d": 5, "Al 3p": 2, "the rest": 3}, "shares_of_the_lowest_empty_state_percent": {"Y 4d": 64, "S 3p": 9, "Al 3p": 3, "the rest": 24}}, "structure": {"cell": {"a": 6.448, "c": 17.597}, "sites": [["Y", "6c", 0, 0, 0.1453], ["Al", "6c", 0, 0, 0.3419], ["S", "18f", 0.0137, 0.3778, 0.9236]], "relaxed_in": "r²SCAN", "starting_structure": "a calculated one from the Alexandria database"}, "ground_state": {"method": "r²SCAN", "program": "our DFT code", "energy_above_hull_meV_per_atom": 108, "magnetic_order": "none"}, "notes_on_the_results": {"notes": ["Part of Y 4d lies far down, among the s bands, which pull its lower mark down to −11.5 eV, and can pull its centre too, which comes out at −3.26 eV, so neither is given as a value.", "Part of Al 3p lies far down, among the s bands, which pull its lower mark down to −12.3 eV, and can pull its centre too, which comes out at −6.37 eV, so neither is given as a value.", "The remaining notes are on the crystal's structure and ground state.", "Another structure of this formula, one from Alexandria in space group Ama2, lies 70 meV per atom below the crystal."]}, "run_times": {"this_property": ["Our DFT code, r²SCAN single point with density of states (10 atoms, 5×5×5 k-mesh, 11×11×11 k-mesh for the density of states): 21 s on 16 vCPUs (Intel Xeon)."]}}